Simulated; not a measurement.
{"formula": "ScSnNbO6", "space_group": "P4_2nm", "property": "large polarons", "method": {"name": "r²SCAN, by Fröhlich's model and Feynman's solution of it, from the band masses, the Born charges and the vibrations at Γ", "program": "dft", "known_error": "In our tests on six simple semiconductors and halides, the electrons' coupling lay within 20% of the value that follows from measurements in five (listed by Devreese, arXiv:cond-mat/0004497) and was half of it in CuCl (whose measured phonon we took from memory), and holes, edges of d or f bands and compounds of Pb, Bi or Po weren't tested."}, "notes": ["Spin–orbit coupling is left out. Where an edge is made of the levels of Sn, other than s levels, it can change that carrier's mass severalfold, and the other values change with the mass.", "Masses are in electron masses, at the polar phonons' energy from each band edge, and α is the Fröhlich coupling. The model leaves out short-range forces, which can trap a carrier whatever its α.", "The remaining notes are on the crystal's structure and ground state.", "The gap in r²SCAN is typically 20 to 30% too narrow, by our tests."], "caution": "Some of these results are doubtful; see the notes after them.", "structure": {"cell": {"a": 4.772, "c": 9.456}, "sites": [["Sc", "2a", 0, 0, 0], ["Sn", "2a", 0, 0, 0.3318], ["Nb", "2a", 0, 0, 0.668], ["O", "4c", 0.1896, 0.1896, 0.5033], ["O", "4c", 0.1944, 0.1944, 0.8227], ["O", "4c", 0.2032, 0.2032, 0.1692]], "relaxed_in": "r²SCAN", "starting_structure": "a calculated one from the Alexandria database"}, "values": {"electron_frohlich_coupling": 2.48, "electron_polaron_binding_meV": 216, "electron_polaron_mass_m_e": 2.0, "hole_frohlich_coupling": 2.99, "hole_polaron_binding_meV": 263, "hole_polaron_mass_m_e": 3.5, "mean_longitudinal_polar_phonon_meV": 84}, "ground_state": {"method": "r²SCAN", "program": "dft", "energy_above_hull_meV_per_atom": 47, "magnetic_order": "none"}, "notes_on_the_results": {"notes": ["ε∞ is 4.82 and ε₀ is 27.1, and 1/ε∞ − 1/ε₀, as a mean over directions, is 0.171. The longitudinal polar modes that screen most lie between 53 and 97 meV.", "Electrons, at Γ: the conductivity mass is 1.1, and α uses ⟨√m⟩² = 1.3. Summed over the polar modes, α is 2.48, and with a mean phonon of 84 meV the length √(ħ/2mω) is 6.0 Å. The polaron is bound by 216 meV, and its mass is 2.0. With the band's anisotropy, the coupling is taken to add to the polaron's mass as α = 2.74 would in a round band. By direction and band, the masses run from about 0.63 to 2.1 or more, so one mass stands for them only roughly.", "Holes, at Γ: the conductivity mass is 1.9, and α uses ⟨√m⟩² = 1.9. Summed over the polar modes, α is 2.99, and with a mean phonon of 84 meV the length √(ħ/2mω) is 4.9 Å. The polaron is bound by 263 meV, and its mass is 3.5. So heavy a carrier, with so short a length, may really be a small polaron, which this model doesn't describe."]}, "run_times": {"this_property": ["r²SCAN DFPT Γ-point phonons, permittivity and Born charges with their ground state (18 atoms, 64 k-points, further k-points of its own for the field's response): 50 s on 16 vCPUs (AMD EPYC).", "r²SCAN single point with band energies (18 atoms, 75 k-points, bands at 49 k-points): 21 s on 4 vCPUs (AMD EPYC).", "Together these used 15 vCPU-minutes."]}}